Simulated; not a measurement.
{"material": "Pm-3m FeNi₃(111) on P-3m1 Sb₂Te(0001)", "family": "joints between two conductors", "design": {"substrate": "Sb2Te", "film": "FeNi3", "fit": 1}, "method": "One abrupt interface between two stoichiometric slabs in vacuum, at 0 K, with the film strained to the substrate. Indices are on the axes of each space group's standard setting. Each crystal was relaxed beforehand in r²SCAN+rVV10 in VASP. The learned potential PET-MAD ranked its faces and endings, and with D3 chose the arrangement, and but for magnetic metals and some other magnets set the film's thinning and inner displacements and each slab's far face, which DFT holds as they are. r²SCAN+rVV10 in our DFT code (PAW, 480 eV, dipole correction) relaxed up to 6 Å on each side of the interface, and the same atoms of each slab alone, for up to three pairs of endings. The values are those of the pair with the highest work of separation less the cost of its two cuts, which is the potential's.", "check_against_measurements": {"summary": "The works were compared with published values for 30 pairs. The 6 pairs of solid elements, whose values rest on estimated surface energies, were 0.27 J/m² off (root mean square), but the 24 of a metal on a carbide, nitride or boride, mostly measured as liquid drops and then raised by 28% (the median by which the solid metals' calculated surface energies exceed their liquids' measured surface tensions), were 1.3 J/m² too high on average, and their differences hardly beat predicting none (1.15 against 1.26 J/m²). The work functions of 41 faces, nearly all of elements, were 0.31 eV off, and 0.11 eV too low on average. Works between other compounds, and the distance, are unchecked. About a fifth of the library was added after this comparison: most of its magnets, ordered alloys and semimetals, every crystal of over 24 atoms, and those with Pr, Nd or a noble gas.", "properties": {"work of separation": {"bar": "missed, with an error in a change of 1.18 J/m², against a bar of 0.45 and 1.44 for predicting no change", "least_change_taken_as_resolved": "1.45 J/m²"}, "contact potential": {"bar": "missed, with an error in a change of 0.41 eV, against a bar of 0.30 and 0.82 for predicting no change", "least_change_taken_as_resolved": "0.45 eV"}}}, "known_limit": "Where a line on other endings gives only their values, their warnings weren't printed. Such an ending may have a field, charge in its bands, next to no gap or rearranged atoms, as about half of those in a test of junctions did.", "warnings": ["Nothing tests whether the two crystals would react, or whether this interface could be grown. Other faces, endings or oxygen contents can give very different values."], "substrate": {"formula": "Sb2Te", "space_group": "P-3m1", "lattice_lengths_A": [4.316, 4.316, 17.768], "face": "(0001)", "cells_in_the_ending": 1, "outer_planes_before_relaxing": "Sb, Sb at 1.5 Å", "bare_work_function_eV": 4.3}, "film": {"formula": "FeNi3", "space_group": "Pm-3m", "lattice_lengths_A": [3.505, 3.505, 3.505], "face": "(111)", "cells_in_the_ending": 1, "outer_planes_before_relaxing": "FeNi₃, FeNi₃ at 2.0 Å", "note": "The lattice lengths are the unstrained crystal's, and the bare levels the strained film's.", "bare_work_function_eV": 5.11}, "fit": "3 cells of FeNi₃(111) on 4 of Sb₂Te(0001), with [11-2] along [11-20], in 64.5 Å² and 108 atoms; the film is strained by +0.5% and +0.5% in the plane and −0.6% along its normal", "values": {"work_of_separation_J_per_m2": 1.73, "shortest_distance_across_A": 2.56, "contact_potential_eV": 0.81}, "standard_errors": {}, "definitions": {"work_of_separation_J_per_m2": "The energy to part the interface into two relaxed slabs, with the film still strained.", "shortest_distance_across_A": "The shortest distance between an atom of the substrate and one of the film.", "contact_potential_eV": "The film's work function less the substrate's, on the bare faces that join."}, "search": ["the learned potential PET-MAD, with D3's dispersion, relaxed 32 placings of 2 pairs of endings, and has a work of separation of 2.00 J/m² for this one", "Sb₂Te ends, before relaxing and in one cell of its face, in Sb, Sb at 1.5 Å", "FeNi₃ ends, before relaxing and in one cell of its face, in FeNi₃, FeNi₃ at 2.0 Å", "the potential has no spin, and was given Cr in place of Fe", "in the search, ferromagnetic FeNi₃ kept its bulk's structure throughout"], "other_endings": ["in the same DFT with Sb₂Te ending in Te, Sb at 1.7 Å, which ranks 0.24 J/m² behind: contact potential +0.71 eV and work of separation 1.49 J/m² (its joined cell's furthest atom, of Te, moved 0.18 Å)"], "bonding": "shortest distance across 2.56 Å (Ni–Sb, the film's atom first); contacts within 1.17 times their covalent radii and 0.7 Å of both atoms' shortest: Ni–Sb 13.9 per nm² at 2.56–2.62 Å, Fe–Sb 4.6 per nm² at 2.72–2.73 Å", "structure": {"cell_A": [[8.631, 0.0, 0.0], [-4.316, 7.475, 0.0], [0.0, 0.0, 40.32]], "symbols": "Te Sb Te Sb Te Sb Sb Sb Sb Te Sb Te Sb Te Sb Sb Sb Sb Te Sb Te Sb Te Sb Sb Sb Sb Te Sb Te Sb Te Sb Sb Sb Sb Fe Ni Ni Ni Fe Ni Ni Ni Fe Ni Ni Ni Fe Ni Ni Ni Fe Ni Ni Ni Fe Ni Ni Ni Fe Ni Ni Ni Fe Ni Ni Ni Fe Ni Ni Ni Fe Ni Ni Ni Fe Ni Ni Ni Fe Ni Ni Ni Fe Ni Ni Ni Fe Ni Ni Ni Fe Ni Ni Ni Fe Ni Ni Ni Fe Ni Ni Ni Fe Ni Ni Ni", "substrate_atoms": 36, "positions_from_the_learned_potential_A": [[0.0, 2.49, 6.52], [2.16, 1.25, 8.2], [0.0, 0.0, 10.16], [0.0, 2.49, 12.08], [2.16, 1.25, 13.77], [0.0, 0.0, 16.32], [0.01, 2.49, 17.86], [2.2, 1.23, 19.98], [-0.01, 0.06, 21.56], [-2.16, 6.23, 6.52], [0.0, 4.99, 8.2], [-2.16, 3.74, 10.16], [-2.16, 6.23, 12.08], [0.0, 4.98, 13.77], [-2.16, 3.74, 16.32], [-2.16, 6.23, 17.88], [-0.03, 4.94, 19.98], [6.42, 3.69, 21.56], [4.32, 2.49, 6.52], [6.48, 1.25, 8.2], [4.32, 0.0, 10.16], [4.32, 2.49, 12.08], [6.47, 1.25, 13.77], [4.32, 0.0, 16.32], [4.31, 2.5, 17.86], [6.48, 1.24, 19.92], [0.06, 7.45, 21.56], [2.16, 6.23, 6.52], [4.32, 4.99, 8.2], [2.16, 3.74, 10.16], [2.16, 6.23, 12.08], [4.32, 4.98, 13.77], [2.16, 3.74, 16.32], [2.15, 6.22, 17.86], [4.3, 5.02, 19.98], [2.16, 3.73, 21.64], [5.04, 3.73, 33.8], [2.89, 7.47, 33.8], [-1.43, 2.48, 33.8], [5.04, 1.24, 33.8], [6.48, 1.24, 31.79], [4.32, 4.97, 31.79], [4.32, 2.48, 31.79], [-2.15, 3.73, 31.79], [-0.71, 3.73, 29.78], [5.76, 2.48, 29.78], [-2.87, 4.97, 29.78], [-0.71, 1.24, 29.78], [5.04, 3.73, 27.77], [2.89, 7.47, 27.77], [-1.43, 2.48, 27.77], [5.04, 1.24, 27.77], [6.48, 1.24, 25.76], [4.32, 4.97, 25.76], [4.32, 2.48, 25.76], [-2.15, 3.73, 25.76], [-0.71, 3.73, 23.75], [5.76, 2.48, 23.75], [1.45, 7.47, 23.75], [-0.71, 1.24, 23.75], [0.73, 6.22, 33.8], [2.89, 2.48, 33.8], [2.89, 4.97, 33.8], [0.73, 3.73, 33.8], [2.17, 3.73, 31.79], [0.01, 7.47, 31.79], [0.01, 4.97, 31.79], [2.17, 6.22, 31.79], [3.61, 6.22, 29.78], [1.45, 4.97, 29.78], [1.45, 7.47, 29.78], [3.61, 3.73, 29.78], [0.73, 6.22, 27.77], [2.89, 2.48, 27.77], [2.89, 4.97, 27.77], [0.73, 3.73, 27.77], [2.17, 3.73, 25.76], [0.01, 7.47, 25.76], [0.01, 4.97, 25.76], [2.17, 6.22, 25.76], [3.61, 6.22, 23.75], [1.45, 4.97, 23.75], [1.45, 2.48, 23.75], [3.61, 3.73, 23.75], [0.73, 1.24, 33.8], [-1.43, 4.97, 33.8], [-1.43, 7.47, 33.8], [-3.59, 6.22, 33.8], [-2.15, 6.22, 31.79], [0.01, 2.48, 31.79], [-4.31, 7.47, 31.79], [2.17, 1.24, 31.79], [3.61, 1.24, 29.78], [-2.87, 7.47, 29.78], [1.45, 2.48, 29.78], [-0.71, 6.22, 29.78], [0.73, 1.24, 27.77], [-1.43, 4.97, 27.77], [-1.43, 7.47, 27.77], [-3.59, 6.22, 27.77], [-2.15, 6.22, 25.76], [0.01, 2.48, 25.76], [-4.31, 7.47, 25.76], [2.17, 1.24, 25.76], [3.61, 1.24, 23.75], [-2.87, 7.47, 23.75], [-2.87, 4.97, 23.75], [-0.71, 6.22, 23.75]], "relaxed_positions_A": [[0.0, 2.49, 6.52], [2.16, 1.25, 8.2], [0.0, 0.0, 10.16], [0.0, 2.49, 12.08], [2.16, 1.25, 13.77], [0.0, 0.0, 16.32], [0.01, 2.48, 17.86], [2.26, 1.26, 20.02], [0.07, 0.12, 21.56], [-2.16, 6.23, 6.52], [0.0, 4.99, 8.2], [-2.16, 3.74, 10.16], [-2.16, 6.23, 12.08], [0.0, 4.98, 13.77], [-2.16, 3.74, 16.32], [-2.15, 6.22, 17.88], [-0.02, 4.9, 20.01], [6.36, 3.71, 21.56], [4.32, 2.49, 6.52], [6.48, 1.25, 8.2], [4.32, 0.0, 10.16], [4.32, 2.49, 12.08], [6.47, 1.25, 13.77], [4.32, 0.0, 16.32], [4.33, 2.49, 17.86], [6.48, 1.25, 19.93], [0.12, 7.36, 21.56], [2.16, 6.23, 6.52], [4.32, 4.99, 8.2], [2.16, 3.74, 10.16], [2.16, 6.23, 12.08], [4.32, 4.98, 13.77], [2.16, 3.74, 16.32], [2.16, 6.22, 17.86], [4.27, 5.05, 20.01], [2.18, 3.73, 21.65], [5.04, 3.72, 33.81], [2.88, 7.45, 33.81], [-1.44, 2.47, 33.81], [5.04, 1.22, 33.81], [6.48, 1.22, 31.8], [4.32, 4.96, 31.8], [4.32, 2.47, 31.8], [-2.16, 3.72, 31.8], [-0.72, 3.72, 29.79], [5.76, 2.47, 29.79], [-2.87, 4.96, 29.79], [-0.72, 1.22, 29.79], [5.04, 3.72, 27.78], [2.88, 7.46, 27.78], [-1.43, 2.48, 27.78], [5.04, 1.23, 27.78], [6.48, 1.24, 25.72], [4.33, 4.97, 25.77], [4.33, 2.48, 25.77], [-2.15, 3.73, 25.78], [-0.69, 3.73, 23.77], [5.76, 2.49, 23.76], [1.45, 7.46, 23.77], [-0.7, 1.23, 23.76], [0.72, 6.21, 33.81], [2.88, 2.47, 33.81], [2.88, 4.96, 33.81], [0.72, 3.72, 33.81], [2.16, 3.72, 31.8], [0.0, 7.45, 31.8], [0.0, 4.96, 31.8], [2.16, 6.21, 31.8], [3.6, 6.21, 29.79], [1.44, 4.96, 29.79], [1.44, 7.45, 29.79], [3.6, 3.72, 29.79], [0.73, 6.21, 27.78], [2.88, 2.48, 27.78], [2.88, 4.97, 27.78], [0.73, 3.72, 27.78], [2.17, 3.73, 25.73], [0.01, 7.47, 25.78], [0.01, 4.98, 25.77], [2.17, 6.22, 25.77], [3.6, 6.2, 23.77], [1.45, 4.98, 23.77], [1.44, 2.47, 23.77], [3.62, 3.72, 23.78], [0.72, 1.22, 33.81], [-1.44, 4.96, 33.81], [-1.44, 7.45, 33.81], [-3.59, 6.21, 33.81], [-2.16, 6.21, 31.8], [0.0, 2.47, 31.8], [-4.31, 7.45, 31.8], [2.16, 1.22, 31.8], [3.6, 1.22, 29.79], [-2.87, 7.45, 29.79], [1.44, 2.47, 29.79], [-0.72, 6.21, 29.79], [0.73, 1.23, 27.78], [-1.43, 4.97, 27.78], [-1.43, 7.46, 27.78], [-3.59, 6.21, 27.78], [-2.15, 6.22, 25.72], [0.0, 2.48, 25.77], [-4.31, 7.47, 25.78], [2.17, 1.23, 25.77], [3.6, 1.24, 23.77], [-2.87, 7.45, 23.77], [-2.86, 4.97, 23.77], [-0.71, 6.23, 23.77]], "largest_force_eV_per_A": 0.071}, "run_times": ["structure search with the learned potential PET-MAD and D3 (108 atoms): 191 s on 16 vCPUs (AMD EPYC).", "r²SCAN+rVV10 relaxation of a slab in our DFT code, 5 runs (36 to 108 atoms): 16 to 595 s each on 16 vCPUs (AMD EPYC, Intel Xeon).", "r²SCAN+rVV10 single point of a slab in our DFT code, 2 runs (108 atoms): 339 to 344 s each on 60 vCPUs (AMD EPYC).", "r²SCAN+rVV10 single point of a slab in our DFT code, 3 runs (36 to 72 atoms): 17 to 223 s each on 16 vCPUs (AMD EPYC, Intel Xeon).", "r²SCAN+rVV10 single point of a slab in our DFT code, with no result as it stopped with an error, 4 runs: 410 to 557 s each on 16 vCPUs (AMD EPYC, Intel Xeon)."]}